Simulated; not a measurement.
{"fragment": "H", "formula": "H", "covered_by": "CN*, 2 in the cell, or 2.0 a nm²", "face": "Ru(0001)", "about": "Part of a network of reactions for the thermal atomic layer deposition of Ru on itself. The slab was cut from the crystal at rev-vdW-DF2's lattice (a = 2.711, c = 4.276 Å), and is 6.4 Å thick, with its lowest 50% of atoms held. In rev-vdW-DF2's tests of this slab with Cl, CO and an adatom, a finer k-mesh than the energies' moved an energy of adsorption by up to 0.01 eV (0.5%), a wider cell (where the site was the same) by 0.01 eV (0.6%), and more held layers by 0.07 eV (3.3%), where the percentages are of those energies' mean size.", "method": "Plane-wave PAW DFT in our DFT code. rev-vdW-DF2 made the structures and vibrations, from starts that learned potentials proposed, and r²SCAN+rVV10, optB88-vdW and RPBE are single points on those structures. optB88-vdW is close kin to rev-vdW-DF2, so their agreement shows little. RPBE has no dispersion, so it binds large fragments too weakly, to the slab and to each other. A star marks what is adsorbed. Energies are electronic, with no zero-point energy unless they say so. PET-MAD ran with D3 dispersion. The slab is Ru64, with its lowest 32 atoms held, in a cell of 1.02 nm² by 22.5 Å, with a dipole correction. Its k-mesh is 2×2 shifted for structures and 3×3 shifted for energies, which are extrapolated from a Gaussian smearing of 0.2 eV. Each energy had a search for lower electronic states. rev-vdW-DF2's also tested for a magnet, and the other methods have spin only where it found one. In a bond or a structure the slab's atoms are marked (s) and the layer's (l), and z is from the slab's highest atom under the layer alone. Atoms count as bonded within 1.22 times the sum of their covalent radii plus 0.1 Å, and hollows of different stacking aren't told apart. Wavenumbers are with the slab held still, so by the reduced mass the stretch of a bond to one of its atoms is too low, by up to about half where that atom is much the lighter. The layer is held still too, so the stretch of a heavy atom's bond to one of its light atoms can be several times too low. The layer's copies are spectators, and whatever the equation names is added to them. Every structure has that same count, which stay whole on the slab but are arranged anew, and its energy is taken against the layer alone, as its own search arranged it, which needn't be the lowest way. What is added can squeeze the spectators into the rest of a small cell, which can cost more than on a wide face at this coverage. Only a metal atom that is added, bare or in a complex, may bond to spectators, and not if one of its ligands is their like. Any other bond to one counts as another species, and so as another step. Whether such a layer would form, or last at a process's temperature, isn't tested here.", "the_layer_alone_in_rev-vdW-DF2": {"copies_by_their_bonds": {"C to 3 Ru; N to 2 Ru": 2}}, "known_errors": ["Against 9 binding energies of H, O and small molecules on Ru, Rh and Ir, derived from measurements, the mean absolute error was 0.33 eV (29% of the mean size) in rev-vdW-DF2, 0.49 (43%) in r²SCAN+rVV10, 0.33 (29%) in optB88-vdW and 0.29 (25%) in RPBE. In rev-vdW-DF2, all of them were too strong. RPBE's error is mostly that of NH₃ and two alkanes, which it binds too weakly or not at all. In rev-vdW-DF2, 7 differences between them of over 0.2 eV (0.61 on average) were 25% off, and 100% had the right sign. So rev-vdW-DF2 missed our pass mark (0.2 eV and 25%, with differences under 50% off and 85% right in sign). Trends between faces are barely tested. No measured case had a halogen, a precursor or a large ligand, or was on Mo or a compound.", "That check is of clean faces. Among spectators only two values were checked, water's binding among O on Ru and CO's barrier to burning among O on Rh (with 0.44 of a layer, against the measured 0.5), and the mean absolute error was 0.18 eV (20% of the mean size) in rev-vdW-DF2, 0.33 (37%) in r²SCAN+rVV10, 0.18 (21%) in optB88-vdW and 0.27 (30%) in RPBE. These are too few for a pass.", "A lower arrangement may exist. A fragment that is no step's reactant has seldom had such a start.", "Of 161 random states and tops on covered faces, a search twice as long from another seed found one lower by over 0.1 eV for 29 (18%), by 1.12 eV at most, and only a higher one for 25. It found one for 1 of the 2 that had none.", "In 14 random cases with no spin in the narrower cells, VASP's r²SCAN+rVV10 gave the saddles' heights over their two ends within 0.008 eV of this program's on average (1.0% of their mean size), and 0.04 eV at worst."], "search": "The learned potential PET-MAD relaxed 56 starts, and then 32 changes to the lowest. Another learned potential relaxed the lowest again. DFT relaxed 5 of the proposed structures.", "reaction": "0.5 H2(g) → H*", "its_energy_eV": {"covered": {"rev-vdW-DF2": -0.58, "r²SCAN+rVV10": -0.68, "optB88-vdW": -0.53, "RPBE": -0.42, "range": "0.26 eV, 47% of their mean size (0.15 eV without RPBE)", "signs": "agree"}, "clean": {"rev-vdW-DF2": -0.62, "r²SCAN+rVV10": -0.73, "optB88-vdW": -0.56, "RPBE": -0.47}}, "rise_from_the_clean_face_eV": {"rev-vdW-DF2": 0.04, "r²SCAN+rVV10": 0.04, "optB88-vdW": 0.03, "RPBE": 0.05, "range": "0.02 eV, of values near zero (0.01 eV without RPBE)", "signs": "too near zero to tell"}, "in_rev-vdW-DF2": {"bonded": "H to 3 Ru", "bonded_on_the_clean_face": "H to 3 Ru", "bonds_to_the_slab_Å": {"H1–Ru(s)": [1.9, 1.9, 1.91]}, "bader_charge_e": -0.26, "work_function_eV": {"the_layer_alone": 5.67, "with_it": 5.7}, "wavenumbers_cm-1": "770 789 1107", "to_the_nearest_spectators_Å": ["H1–C(l) 4.11", "H1–C(l) 4.12"], "structure_Å": "H1 0.00 0.00 1.03; Ru(s) -1.36 0.79 -0.05; Ru(s) -0.02 -1.57 -0.06; Ru(s) 1.38 0.75 -0.05; C(l) 2.50 -3.24 1.39; C(l) 1.59 3.78 1.40"}, "run_times": ["a search for a fragment's layers with the learned potential PET-MAD (92 atoms): 2,597 s on 16 vCPUs (AMD EPYC).", "anneals by molecular dynamics, and relaxations with a learned potential, and not DFT (68 atoms): 94 s on one shared H100.", "relaxations with a learned potential, and not DFT, 2 runs (68 to 69 atoms): 1 to 2 s each on one shared H100.", "rev-vdW-DF2 relaxation of a slab in our DFT code, 9 runs (68 to 69 atoms): 43 to 91 s each on 16 vCPUs (AMD EPYC, Intel Xeon).", "rev-vdW-DF2 single point on a slab in our DFT code, with a search for lower electronic states, 3 runs (68 to 69 atoms): 35 to 373 s each on 16 vCPUs (AMD EPYC, Intel Xeon).", "a search for a fragment's poses with the learned potential PET-MAD (65 atoms): 41 s on 16 vCPUs (AMD EPYC).", "a search for a fragment's poses among spectators with the learned potential PET-MAD (69 atoms): 122 s on 16 vCPUs (AMD EPYC).", "r²SCAN+rVV10 single point on a slab in our DFT code, with a search for lower electronic states, 2 runs (68 to 69 atoms): 127 to 142 s each on 16 vCPUs (AMD EPYC).", "optB88-vdW single point on a slab in our DFT code, with a search for lower electronic states, 2 runs (68 to 69 atoms): 64 to 133 s each on 16 vCPUs (Intel Xeon).", "RPBE single point on a slab in our DFT code, with a search for lower electronic states, 2 runs (68 to 69 atoms): 33 to 126 s each on 16 vCPUs (AMD EPYC, Intel Xeon).", "rev-vdW-DF2 force constants of an adsorbate by finite differences in our DFT code (69 atoms): 89 s on 16 vCPUs (AMD EPYC)."]}